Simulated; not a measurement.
{"formula": "Ag4Se2F", "space_group": "Cmcm", "property": "band gap", "method": {"name": "HSE06, without phonons or spin–orbit coupling", "program": "dft", "known_error": "In our tests HSE06 closed several narrow gaps, of up to 0.3 eV, and an optical one of 0.75 eV. A zero can also be false where the real crystal has a lower symmetry."}, "notes": ["The calculation keeps the crystal's symmetry, so it could miss a gap that needs orbitals or charges to order, or atoms to pair."], "values": {"band_gap_eV": 0.0}, "structure": {"cell": {"a": 3.723, "b": 8.837, "c": 16.281}, "sites": [["Ag", "4a", 0, 0, 0], ["Ag", "4c", 0, 0.3906, 0.25], ["Ag", "8f", 0, 0.3336, 0.6467], ["Se", "8f", 0, 0.3728, 0.0916], ["F", "4c", 0, 0.1013, 0.25]], "relaxed_in": "r²SCAN", "starting_structure": "a calculated one from the Alexandria database"}, "ground_state": {"method": "r²SCAN", "program": "dft", "energy_above_hull_meV_per_atom": 35, "band_gap_eV": 0.0, "magnetic_order": "none"}, "run_times": {"this_property": ["HSE06 single point with band energies (14 atoms, 54 k-points, bands at 12 k-points): 67 s on 16 vCPUs (Intel Xeon).", "HSE06 single point (14 atoms, 54 k-points): 14 s on 16 vCPUs (AMD EPYC).", "Together these used 22 vCPU-minutes."]}}